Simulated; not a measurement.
{"formula": "Ca2Mg2Zn", "space_group": "Cmc2_1", "property": "optical response and colour of a metal", "method": {"name": "r²SCAN", "program": "dft", "known_error": "In our tests on 21 metals, its reflectance near 633 nm missed the measured one by 4 percentage points in the median, but by 19 to 28 in copper, TiN and AuAl₂, and in an earlier test by 38 in VN."}, "notes": ["The spectrum is that of independent particles, without local fields or spin–orbit coupling. The free electrons' damping isn't calculated, but taken as 0.1 eV. The transitions between bands are smeared by 0.1 eV, and their lifetimes, which would smooth peaks and dips, are left out.", "A reflectance is a flat surface's at normal incidence, and the colour is that of its mirror reflection in daylight. They and ε are means over polarisations. The film is free-standing and has that mean ε, and the sunlight is AM1.5G. The sphere is far smaller than the wavelength, and a value for a range is a mean over photon energy.", "The lowest plasmon is taken as the first energy at which ε₁ rises through zero with an ε₂ under 2, or under 5 if that zero is sharp. The strongest peak of energy loss can lie far higher. Over 8 eV ε₁ often grazes zero, so the plasmon can be many eV wide, and another zero could have counted. Its energy hasn't been tested against measurement."], "values": {"unscreened_plasma_energy_of_free_electrons_eV": 3.48, "least_unscreened_plasma_energy_over_polarisations_eV": 2.23, "polarisation_of_plasmon_and_onset": "along a", "lowest_plasmon_eV": 10.38, "interband_onset_eV": null, "reflectance_percent": {"450 nm": 68, "550 nm": 71, "633 nm": 75, "650 nm": 75}, "permittivity_at_633_nm": {"ε1": -15, "ε2": 11}, "interband_ε2": {"0.5 eV": 96, "0.75 eV": 78, "1 eV": 46, "1.25 eV": 32, "1.5 eV": 22, "2 eV": 9.9, "3 eV": 4.8, "5 eV": 2.4}, "plasmonic_quality_−ε1/ε2_at_633_nm": 1.4, "colour_CIELAB": {"L*": 88, "a*": 1, "b*": 3, "C*": 3}, "sunlight_absorbed_by_an_opaque_piece_percent": 26, "daylight_through_a_10_nm_film_percent": 37, "width_of_hyperbolic_range_eV": 0.0, "absorption_of_a_small_sphere_in_water_um2_per_um3": {"400 to 700 nm": 26, "700 to 1350 nm": 3.6}, "mean_interband_ε2_from_800_to_2500_nm": 52}, "structure": {"cell": {"a": 4.815, "b": 10.589, "c": 10.54}, "sites": [["Ca", "4a", 0, 0.098, 0], ["Ca", "4a", 0, 0.2019, 0.337], ["Mg", "4a", 0, 0.1723, 0.653], ["Mg", "4a", 0, 0.4888, 0.7455], ["Zn", "4a", 0, 0.3939, 0.007]], "relaxed_in": "r²SCAN", "starting_structure": "a calculated one from the Alexandria database"}, "ground_state": {"method": "r²SCAN", "program": "dft", "energy_above_hull_meV_per_atom": 53, "magnetic_order": "none"}, "notes_on_the_results": {"notes": ["The free electrons' plasma energy is 3.48 eV (4.0 along a, 2.2 along b and 3.9 along c). The plasmon is given for light polarised along a, where the crystal conducts best. With the transitions between bands, the lowest plasmon lies at 10.38 eV, where that polarisation's ε₁ rises through zero and ε₂, with the free electrons' part, is 0.20.", "For light polarised along a, the ε₂ of the transitions between bands is already over 1 at 0.3 eV, the lowest energy that is looked at, so no onset is given. A clear window, in which it stays under 1 just above the plasmon, is looked for only where the plasmon lies under 5 eV.", "At 633 nm, depending on the polarisation, it reflects 69% along a, 79% along b and 77% along c, a contrast of 9 points by the unrounded values.", "Between 0.5 and 5 eV, a small sphere of it in water absorbs with its most prominent peak at 4.36 eV, where its cross-section for each volume is 177 μm² per μm³ and ε is −2.7 + 1.8i for the polarisation that absorbs most. The sphere's plasmon needs ε₁ near −3.5 and a small ε₂.", "From 0.3 eV, the lowest energy that is looked at, to 0.76 eV, ε₁ is negative for one polarisation and positive for another. But to count as hyperbolic it has to be larger in size than ε₂ in both, and no such range is 0.05 eV wide. Within that stretch it comes nearest at 0.41 eV, where ε is −70 + 122i along a, 44 + 74i along b and −65 + 171i along c."]}, "run_times": {"this_property": ["r²SCAN single point with independent-particle optics (10 atoms, 240 k-points, 60-point k-mesh for the optics, 148 bands, k·p interpolation between the k-points): 2.0 min on 4 vCPUs (AMD EPYC)."]}}